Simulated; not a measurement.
{"formula": "MnSn4Te5", "space_group": "I4", "property": "infrared spectrum", "method": {"name": "r²SCAN+U+rVV10 (U = 1.7 eV on Mn), from the harmonic vibrations at Γ and the Born charges, with those charges from Berry phases, and with the electronic permittivity in PBEsol+U (U = 3.9 eV on Mn)", "program": "dft", "known_error": "In our tests of r²SCAN on 200 measured infrared and Raman lines of 41 crystals, half of the frequencies were within 1.6% and nine in ten within 7%, soft ones worst, but no intensity was compared with a measurement; none of those tests was on a magnet or was in r²SCAN+U+rVV10."}, "notes": ["By symmetry, the optical modes are 4Ag + 4Bg + 2Eg, seen in Raman spectra alone; 3Au + 5Eu, seen in infrared spectra alone; and 2Bu, seen in neither.", "Only a few kinds of bond are examined in naming a mode's motion, so it may also stretch others.", "The magnetic order has less symmetry than the atoms, and the modes are averaged over its domains, so any splitting that it causes is left out.", "The lines are at their harmonic, transverse frequencies. Stability away from Γ wasn't calculated. Intensities are areas, averaged over directions and for a mole of the formula as it's written. A relative one has the largest as 100, and is null where symmetry forbids the line. Brackets give the direction of the field that is absorbed. Only the main shares of the kinetic energy are given.", "The values leave out spin–orbit coupling.", "The remaining notes are on the crystal's structure and ground state.", "r²SCAN+rVV10 can choose the wrong magnetic order, or give one to a crystal that really has none."], "caution": "Some of these results are doubtful; see the notes after them.", "structure": {"cell": {"a": 9.836, "c": 6.28}, "sites": [["Mn", "2a", 0, 0, 0], ["Sn", "8c", 0.0987, 0.299, 0.5208], ["Te", "2a", 0, 0, 0.5327], ["Te", "8c", 0.0948, 0.2834, 0.0279]], "relaxed_in": "r²SCAN+rVV10", "starting_structure": "a calculated one from the Alexandria database"}, "values": {"infrared_active_lines": 8, "strongest_line_cm-1": null}, "ground_state": {"method": "r²SCAN+rVV10", "program": "dft", "energy_above_hull_meV_per_atom": 30, "magnetic_order": "antiferromagnetic"}, "notes_on_the_results": {"notes": ["In r²SCAN+rVV10 the gap is under 0.3 eV, so the crystal was relaxed again in r²SCAN+U+rVV10, with a U of 1.7 eV on Mn. These results are for that crystal, and the structure that is given is the one from which it began. The new cell is 0.2% larger, with the space group I4/m, and its gap on the k-mesh is 0.35 eV. Any axes, sites and symmetries in these results are that group's. HSE06 gave no electronic permittivity. One of its runs stopped before its end. So PBEsol stood in for HSE06, with a U of 3.9 eV on Mn. In our tests PBEsol+U's value was 8 to 34% above HSE06's in seven magnets, and 81% in one with a narrow gap, so it doesn't compare well with another crystal's in HSE06. In PBEsol+U the gap is only 0.07 eV, under our limit of 0.1 eV, below which the response to a field may not be converged. So the spectrum's numbers are only as calculated, and none but the number of lines counts as a value.", "The Born charges, as means over directions and each element's atoms, are 3.72 for Mn, 6.87 for Sn and −6.24 for Te. A line's dipole needn't follow from the mean Born charges, since their principal values run from 2.81 to 4.18 for Mn and from −7.49 to −3.05 for Te.", "The lowest frequency is too near zero to tell whether the crystal would distort, since for such a vibration a real one under 20 cm⁻¹ can't be told from an imaginary one.", "The polar mode at 16 cm⁻¹ is so soft that it would need more k-points than we allow.", "The highest longitudinal wave lies at 138 cm⁻¹.", "The remaining notes are on the crystal's structure and ground state.", "The ground state's band edges weren't searched for again with spin–orbit coupling, so its gap with that may be too wide.", "Calculated moments can open a gap as narrow as this crystal's in one that is really a metal, as r²SCAN's do in TaSe₂, though a real gap may also be wider."]}, "run_times": {"this_property": ["r²SCAN+U+rVV10 single point, 4 runs (20 atoms, spin-polarised): from 7 s (12 k-points, light settings) to 42 s (96 k-points) on 16 vCPUs, summing to 70 s.", "r²SCAN+U+rVV10 relaxation, 3 runs (20 atoms, spin-polarised): from 84 s (75 k-points, 4 steps) to 2.2 min (40 k-points, 4 steps) on 16 vCPUs (Intel Xeon), summing to 5.8 min.", "r²SCAN+U+rVV10 search for the lowest filling of the orbitals (20 atoms, 6 k-points, spin-polarised, light settings): 33 s on 4 vCPUs (Intel Xeon).", "r²SCAN+U+rVV10 single point with band energies, 4 runs (20 atoms, 75 k-points, spin-polarised): from 1.9 min (bands at 78 k-points) to 3.4 min (bands at 75 k-points) on 16 vCPUs, summing to 11 min.", "r²SCAN+U+rVV10 finite-difference Γ-point phonons with their ground state (20 atoms, 75 k-points, spin-polarised): 39 min on 16 vCPUs (AMD EPYC).", "r²SCAN+U+rVV10 single point with Berry-phase polarisation, 61 runs (20 atoms, 100 k-points, spin-polarised): 66 s to 5.7 min each on 16 vCPUs, summing to 2.4 h.", "HSE06 single point (20 atoms, 18 k-points, spin-polarised): 16 min on 16 vCPUs (AMD EPYC).", "HSE06 DFPT permittivity and Born charges with their ground state, unfinished (20 atoms, 18 k-points, spin-polarised): 15 h on 32 vCPUs (Intel Xeon).", "PBEsol+U single point, 3 runs (20 atoms, spin-polarised): from 22 s (18 k-points) to 39 s (12 k-points, light settings) on 4 vCPUs (Intel Xeon), summing to 91 s.", "PBEsol+U single point (20 atoms, 75 k-points, spin-polarised): 1.7 min on 16 vCPUs (Intel Xeon).", "PBEsol+U search for the lowest filling of the orbitals (20 atoms, 6 k-points, spin-polarised, light settings): 36 s on 4 vCPUs (Intel Xeon).", "PBEsol+U single point with band energies, 4 runs (20 atoms, 75 k-points, spin-polarised): from 2.5 min (bands at 60 k-points) to 4.9 min (bands at 156 k-points) on 16 vCPUs (Intel Xeon), summing to 14 min.", "PBEsol+U DFPT permittivity and Born charges with their ground state (20 atoms, 75 k-points, further k-points of its own for the field's response, spin-polarised): 94 min on 16 vCPUs (Intel Xeon).", "Together these used 568 vCPU-hours."]}}